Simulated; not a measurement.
{"formula": "Ta3S8Br6", "space_group": "P-1", "property": "relaxed structure and formation energy", "method": {"name": "r²SCAN+rVV10", "program": "dft", "known_error": "On crystals of molecules or chains in our tests, it missed measured formation enthalpies by 0.07 eV per atom and volumes by 3% on average. Its competing phases and elements may have used any of our builds. Put on one zero, their energies agreed within 0.13 meV per atom in nine of ten, but about one magnetic run in fifty ended in another state."}, "notes": ["A learned potential took the relaxation's first steps, and DFT finished it. No distortion of lower symmetry was looked for, except any that an order of spins or orbitals brings, so the crystal may be unstable against one.", "The values with spin–orbit coupling rest on a further run, with no atom moved. All the others leave it out.", "The hull is built from a list of measured and predicted phases of these elements, in the same method. Most of those were relaxed by a learned potential and then loosely by DFT, which in a few left the potential's cell as it was.", "In our tests the cohesive energies of 22 transition metals missed by 0.4 eV per atom on average, and a compound carries its elements' errors in proportion.", "A label such as Ta1 counts that element's sites, in the structure's order.", "The formation energy is relative to bcc Ta, orthorhombic S₈ and solid Br₂.", "Our list of phases has no other structure of this formula, so none was compared."], "caution": "Some of these results are doubtful; see the notes after them.", "values": {"formation_energy_eV_per_atom": -0.845, "energy_above_hull_meV_per_atom": 8, "cohesive_energy_eV_per_atom": 4.29, "band_gap_eV": 0.08, "gap_is_direct": false, "least_direct_gap_eV": 0.29, "density_g_per_cm3": 4.82, "volume_Å3_per_atom": 25.92, "magnetic_order": "none", "formation_energy_with_spin_orbit_eV_per_atom": -0.841, "band_gap_with_spin_orbit_eV": 0.08, "least_direct_gap_with_spin_orbit_eV": 0.29, "dimensions_of_bonding": 1, "is_polar": false, "nearest_neighbours_Å": {"S–S": 2.08, "Ta–S": 2.43, "Ta–Br": 2.48}, "neighbours": {"Ta1 and Ta2": "8 S at 2.43 to 2.59 Å and 2 Ta at 3.00 to 3.18 Å", "Ta3": "6 Br at 2.48 to 2.54 Å [TaBr₆ octahedron, angles 87 to 93°]", "S1, S2, S3, S4, S5, S6, S7 and S8": "1 S at 2.08 to 2.11 Å and 2 Ta at 2.43 to 2.59 Å", "Br1, Br2, Br3, Br4, Br5 and Br6": "1 Ta at 2.48 to 2.54 Å"}, "lowest_mixture_of_other_formulas": [{"formula": "TaBr5", "space_group": "Pnma", "share_of_atoms": 0.423, "formation_energy_eV_per_atom": -1.05, "structure_is_from": "the Materials Project"}, {"formula": "TaS3", "space_group": "P2_1/m", "share_of_atoms": 0.423, "formation_energy_eV_per_atom": -0.964, "structure_is_from": "the Materials Project"}, {"formula": "S", "share_of_atoms": 0.153}], "energy_above_that_mixture_meV_per_atom": 8}, "structure": {"cell": {"a": 7.071, "b": 10.737, "c": 12.403, "alpha": 72.48, "beta": 79.2, "gamma": 84.37}, "sites": [["Ta", "2i", 0.0004, -0.0023, 0.1213], ["Ta", "2i", 0.001, -0.0022, 0.3723], ["Ta", "2i", 0.3764, 0.506, 0.7424], ["S", "2i", 0.0443, 0.1896, 0.444], ["S", "2i", 0.0583, 0.8057, 0.042], ["S", "2i", 0.2396, 0.0959, 0.1913], ["S", "2i", 0.2409, 0.0999, 0.7069], ["S", "2i", 0.2372, 0.8943, 0.747], ["S", "2i", 0.2457, 0.8915, 0.2575], ["S", "2i", 0.267, 0.0467, 0.4595], ["S", "2i", 0.2758, 0.9409, 0.9849], ["Br", "2i", 0.0541, 0.5888, 0.8278], ["Br", "2i", 0.2037, 0.3983, 0.6361], ["Br", "2i", 0.2993, 0.5748, 0.335], ["Br", "2i", 0.3551, 0.2954, 0.9059], ["Br", "2i", 0.4028, 0.7029, 0.5665], ["Br", "2i", 0.4712, 0.3856, 0.1471]], "relaxed_in": "r²SCAN+rVV10", "before_relaxation": {"source": "a guess, made by putting other elements into another crystal's structure, and relaxing or resizing it with learned potentials", "space_group": "P-1", "cell": {"a": 7.374, "b": 11.079, "c": 12.507, "alpha": 71.74, "beta": 79.76, "gamma": 83.09}, "sites": [["Ta", "2i", 0.0006, 0.0014, 0.1225], ["Ta", "2i", 0.0007, 0.0011, 0.3747], ["Ta", "2i", 0.379, 0.5054, 0.7425], ["S", "2i", 0.0268, 0.185, 0.4472], ["S", "2i", 0.0677, 0.8135, 0.0465], ["S", "2i", 0.2199, 0.1025, 0.191], ["S", "2i", 0.2214, 0.0979, 0.709], ["S", "2i", 0.2389, 0.8994, 0.7458], ["S", "2i", 0.2451, 0.9052, 0.2582], ["S", "2i", 0.2557, 0.0551, 0.4591], ["S", "2i", 0.268, 0.9448, 0.987], ["Br", "2i", 0.0836, 0.6031, 0.8302], ["Br", "2i", 0.188, 0.4144, 0.641], ["Br", "2i", 0.3253, 0.5885, 0.3395], ["Br", "2i", 0.3475, 0.3019, 0.9074], ["Br", "2i", 0.4065, 0.7019, 0.57], ["Br", "2i", 0.4463, 0.3998, 0.1545]]}}, "notes_on_the_results": {"notes": ["With a gap as narrow as this crystal's, r²SCAN+rVV10 can put the wrong valley lowest, as it does in Ge.", "Through their 8 S, Ta1 and Ta2 each share faces with 2 Ta. Through its 6 Br, Ta3 shares no corner.", "The strongest bonds, judged by their lengths, form chains and separate TaBr₆ groups, and the shortest contact between those is S–Br at 3.06 Å.", "The relaxed crystal is itself among the listed phases, one built by analogy with a form of Ta₃Se₈Br₆.", "No lower state came from starting with parallel or opposed spins. The first, coarse run had moments, which died in the relaxation.", "The band gap is indirect, from the zone-boundary point k = (0.5, 0.5, 0.5) to the zone-boundary point k = (0, 0, 0.5). The least direct gap lies at the zone-boundary point k = (0, 0, 0.5). Here k is in the reciprocal axes of the conventional cell.", "Spin–orbit coupling changes the gap by at most a third, and on average narrows the direct gaps by under a third of the least one, so the bands are taken not to be inverted by it.", "In r²SCAN+rVV10, a gap as narrow as this crystal's is often half the real one, or less."]}, "run_times": {"relaxation_and_ground_state": ["The learned potential PET-MAD, first guess at the structure, which DFT may not use (34 atoms): 11 s on 4 vCPUs (Intel Xeon).", "r²SCAN+rVV10 single point, 14 runs: from 9 s (34 atoms, 12 k-points, spin-polarised) to 36 s (34 atoms, 45 k-points, spin-polarised, light settings) on 16 vCPUs, summing to 4.9 min.", "r²SCAN+rVV10 relaxation, 3 runs (34 atoms): from 87 s (112 k-points, 9 steps) to 2.9 min (45 k-points, spin-polarised, 11 steps) on 16 vCPUs, summing to 5.8 min.", "r²SCAN+rVV10 single point with band energies, 2 runs (34 atoms, 60 k-points): 45 s (bands at 179 k-points) and 55 s (bands at 76 k-points) on 16 vCPUs.", "r²SCAN+rVV10+SOC single point with band energies, 2 runs (34 atoms, 36 k-points): 36 s (with a search for the band edges over many further k-points) and 67 s (bands at 12 k-points) on 16 vCPUs.", "Together these used 3.8 vCPU-hours."]}}